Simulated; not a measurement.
{"compound": "Ti(C5Me5)(C5H7N2)Cl2", "formula": "C15H22Cl2N2Ti", "g_per_mol": 349.1, "ligands_with_charges_guessed_from_their_bond_lengths": {"C5Me5": "Cc1c(C)c(C)[c-](C)c1C, bound by 5 C", "C5H7N2": "Cc1cc(C)[n-]n1, bound by 2 N", "Cl": "[Cl-], bound by 1 Cl"}, "crystal": "The start is a measured structure (at 193 K, Irfan Saeed et al., 2009, doi:10.1021/ic9004246; COD 4302247). As it's used here, it's in P-1 and is made of molecules, with 2 C15H22Cl2N2Ti in a primitive cell.", "method": "Plane-wave PAW DFT in VASP 6.6.1, at 520 eV, without spin–orbit coupling. rev-vdW-DF2 relaxed the crystal, with its cell and in its starting symmetry unless a mode at Γ proved clearly unstable, and the free molecule. r²SCAN-D4, r²SCAN+rVV10 and, in all but the dearest crystals, PBE0-D4 are single points on those structures. The compound is taken to stay this crystal and to evaporate whole: melting, other crystal forms, the loss of a ligand and decomposition weren't calculated, so a value doesn't show that it can be sublimed. Each molecule is in a cube that keeps it over 9 Å from its images, with a dipole correction. The crystal's k-mesh is 2×2×1 for its energies, in a primitive cell of 7.5×8.0×15.3 Å. PBE0's exact exchange is cut off at 7 Å in both phases. No larger or smaller molecule was tried in the vapour. Its vibrations weren't calculated, so it has no vapour pressure, and the crystal's stability is untested.", "known_errors": ["In a check against measurements, rev-vdW-DF2 met our marks for enthalpies and temperatures, but missed our mark for changes between like compounds. They're mostly halides, carbonyls, cyclopentadienyls and β-diketonates, with no amide or alkoxide. Some vibrations, single points and gases' shapes were redone after its first scores.", "On 69 measured crystals the enthalpy's mean error was 13% in rev-vdW-DF2, 13% in r²SCAN-D4, 19% in r²SCAN+rVV10 and 11% in PBE0-D4, with biases of +8%, +3%, +17% and +3%. Part of that is the measurements', as two of one compound differ by 13% on average, in the 39 that have several. In rev-vdW-DF2 the change between 92 like pairs was off by 14 kJ/mol (81% of its mean size), with the right sign in 40 of the 53 changes of 10 kJ/mol or more.", "On 29, the kelvins at which a measured pressure is reached were off by 8%, 12%, 8% and 12%, in that order of methods, and the pressures by a mean 1.0, 1.6, 1.0 and 1.7 powers of ten. For the 16 metal-organics, hypothetical packings included, log10 of the calculated pressure over the measured one averaged +1.2, +1.9, +0.1 and +2.4, and 9 M(acac)3's entropies of sublimation were 12 to 20% too high, which r²SCAN+rVV10's high enthalpies offset.", "Hypothetical packings were off by 24% in 25 enthalpies and 15% in 6 temperatures, in rev-vdW-DF2. The worst temperature, ZrBr4's, was off by -44%.", "A second DFT program, our DFT code, repeated 44 early crystals' static energies on the same structures. It differed by a mean 1.5% in r²SCAN+rVV10, but was always lower in rev-vdW-DF2: by 4 to 7% for compounds with carbon, and by up to 18% for halides.", "In small crystals, 680 eV (six tested) or finer grids (five) moved the static energies by 0.6% at most. Another 3 Å on the least vacuum and the mesh's least repeat (eleven) moved them by up to 0.3%, or 2% in SbI3. A larger cell for the vibrations moved six crystals' entropies by up to 1.6%, and their lowest optical modes by up to 7%, but in 39 whose first cell had forces of over 0.04 eV/Å it moved the entropy by up to 6%, and in 17 of those a low mode by 10 to 58%. ", "For a random 30 early molecules of over 35 atoms, a longer search of the gas's shapes, from another seed, gained at most 0.6 kJ/mol (0.3% of the static energy). "], "spin": {"net_unpaired_electrons": "0", "about": "No other spin of the crystal's own molecule was calculated."}, "sublimation": [{"change": "Ti(C5Me5)(C5H7N2)Cl2, crystal → Ti(C5Me5)(C5H7N2)Cl2, gas", "static_energy_kJ_per_mol": {"rev-vdW-DF2": 136.2, "r²SCAN-D4": 121.7, "r²SCAN+rVV10": 141.1, "PBE0-D4": 118.5, "range": "22.6 kJ/mol, 17% of their mean size"}, "enthalpy_at_298_K_kJ_per_mol_guessed_as_2RT_less": {"rev-vdW-DF2": 131.3, "r²SCAN-D4": 116.7, "r²SCAN+rVV10": 136.1, "PBE0-D4": 113.5, "range": "22.6 kJ/mol, 18% of their mean size"}}], "parts_of_the_first_static_energy_kJ_per_mol": {"parting_the_rigid_molecules_in_rev-vdW-DF2": 142.2, "their_relaxing_in_the_gas_in_rev-vdW-DF2": -5.9, "the_D4_term_of_r²SCAN-D4": 71.6, "the_D4_term_of_PBE0-D4": 119.5}, "in_rev-vdW-DF2": {"mean_bonds_Å": {"measured": {"Ti–Cl": 2.304, "Ti–N": 2.025, "Ti–C": 2.362}, "relaxed_crystal": {"Ti–Cl": 2.304, "Ti–N": 2.034, "Ti–C": 2.369}, "gas": {"Ti–Cl": 2.277, "Ti–N": 2.042, "Ti–C": 2.377}}, "crystal": {"density_g_per_cm3": 1.428, "short_contacts_between_molecules_Å": {"Cl···H": 2.76, "C···H": 2.76, "C···C": 3.34}, "space_group": "P-1", "hall_symbol": "-P 1", "cell_Å_and_degrees": [7.524, 8.012, 15.307, 76.569, 85.982, 64.826], "fractional_sites": "Ti 0.0005 0.2827 0.7491; Cl 0.2164 0.2811 0.6346; Cl 0.2272 0.1458 0.8673; N 0.8499 0.5112 0.8044; N 0.8436 0.5669 0.7126; C 0.6442 0.8162 0.7657; C 0.7289 0.6599 0.8384; C 0.7185 0.7506 0.6873; C 0.7043 0.6477 0.9369; C 0.6754 0.8500 0.5909; C 0.7512 0.3232 0.5643; C 0.5021 0.4437 0.7344; C 0.1178 0.9196 0.6375; C 0.7247 0.1438 0.9086; C 0.1036 0.8133 0.8466; C 0.8036 0.2179 0.6601; C 0.6929 0.2749 0.7360; C 0.9701 0.0424 0.6923; C 0.7939 0.1387 0.8150; C 0.9641 0.9935 0.7878; H 0.5412 0.9592 0.7693; H 0.7192 0.5060 0.9726; H 0.8153 0.6759 0.9669; H 0.5590 0.7534 0.9497; H 0.6747 0.9910 0.5797; H 0.7840 0.7675 0.5477; H 0.5287 0.8719 0.5693; H 0.6926 0.4772 0.5575; H 0.8791 0.2828 0.5214; H 0.6365 0.2956 0.5371; H 0.3854 0.3974 0.7589; H 0.5077 0.5333 0.7779; H 0.4585 0.5306 0.6659; H 0.0875 0.7961 0.6372; H 0.1145 0.9960 0.5676; H 0.2679 0.8647 0.6657; H 0.8474 0.0775 0.9584; H 0.6359 0.2902 0.9153; H 0.6307 0.0669 0.9264; H 0.0796 0.6928 0.8356; H 0.2579 0.7856 0.8321; H 0.0827 0.8163 0.9182"}, "gas": {"Ti(C5Me5)(C5H7N2)Cl2": {"search": "The learned potential OrbMol-v2 relaxed 24 shaken starts, with any groups turned, and no other isomer tried. DFT relaxed the shape that it has in the crystal's start, and the potential's lowest. They ended within 0.3 kJ/mol. One ring was then turned halfway to its next atom and it was relaxed again, which gained under 0.3 kJ/mol, if anything.", "ligand_atoms_at_bonding_distance": "Ti has 5 C and 2 Cl and 2 N", "dipole_D": 5.56, "structure_Å": "Ti 0.165 -0.260 -0.499; Cl 0.723 0.653 -2.511; Cl 0.907 -2.379 -0.869; N 1.337 -0.073 1.165; N 1.271 1.123 0.514; C 2.554 1.392 2.304; C 2.108 0.057 2.259; C 1.996 2.036 1.184; C 2.373 -1.090 3.177; C 2.104 3.450 0.719; C -1.877 2.427 -0.925; C -1.357 1.419 2.068; C -2.488 -0.141 -2.717; C -1.471 -1.759 2.064; C -2.289 -2.706 -0.862; C -1.839 1.005 -0.463; C -1.595 0.557 0.870; C -2.089 -0.147 -1.277; C -1.657 -0.870 0.875; C -1.986 -1.303 -0.449; H 3.221 1.831 3.042; H 2.141 -2.039 2.675; H 3.427 -1.109 3.489; H 1.760 -1.026 4.091; H 3.103 3.859 0.927; H 1.919 3.512 -0.363; H 1.370 4.098 1.228; H -1.226 3.070 -0.315; H -1.549 2.517 -1.969; H -2.903 2.831 -0.855; H -2.274 1.483 2.679; H -0.559 1.019 2.712; H -1.077 2.442 1.783; H -3.589 -0.141 -2.807; H -2.104 0.745 -3.239; H -2.110 -1.028 -3.246; H -0.939 -2.684 1.794; H -0.897 -1.256 2.855; H -2.447 -2.049 2.492; H -3.372 -2.899 -0.763; H -2.008 -2.894 -1.907; H -1.755 -3.436 -0.239"}}}, "run_times": ["r²SCAN single point on a molecule, to choose its spin, in VASP (42 atoms): 90 s on 16 vCPUs (AMD EPYC).", "rev-vdW-DF2 relaxation of a crystal and its cell in VASP (84 atoms): 921 s on 16 vCPUs (AMD EPYC).", "single points on a crystal, up to r²SCAN+rVV10, in VASP (84 atoms): 283 s on 16 vCPUs (AMD EPYC).", "single points on a crystal, up to PBE0, in VASP (84 atoms): 1,297 s on 16 vCPUs (AMD EPYC).", "rev-vdW-DF2 single point on a molecule in its crystal's shape, in VASP (42 atoms): 142 s on 16 vCPUs (AMD EPYC).", "a search of a molecule's shapes, with the learned potential OrbMol-v2 (42 atoms): 115 s on 8 vCPUs (AMD EPYC).", "rev-vdW-DF2 relaxation of a molecule in VASP, 3 runs (42 atoms): 942 to 2,916 s each on 16 vCPUs (AMD EPYC).", "single points on a molecule, up to r²SCAN+rVV10, in VASP (42 atoms): 421 s on 16 vCPUs (AMD EPYC).", "single points on a molecule, up to PBE0, in VASP (42 atoms): 406 s on 16 vCPUs (AMD EPYC)."]}